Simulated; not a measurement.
{"formula": "YMn4P2", "space_group": "P4_2/mnm", "property": "magnetic ground state among collinear orders", "method": {"name": "r²SCAN", "program": "dft", "known_error": "On metals of V to Ni other than oxides and halides in our tests, it told rightly whether a magnet has a net moment or is an antiferromagnet in 82 of 96, made strong magnets' net moments 14% too large on average, and gave moments to 13 of 22 that have no magnetic order. Its competing phases and elements may have used any of our builds. Put on one zero, their energies agreed within 0.13 meV per atom in nine of ten, but about one magnetic run in fifty ended in another state."}, "notes": ["The moments are spins alone, and a site's is that within a sphere whose radius is about 0.4 of its atom's shortest bond.", "Plain r²SCAN's moments in the antiferromagnetic metals that we tested were about right where the measured ones are large, but 1 to 2 μB too high where those are about 2 μB or less. Plain r²SCAN also gives moments, small or large, to many metals that have no magnetic order."], "caution": "Some of these results are doubtful; see the notes after them.", "structure": {"cell": {"a": 7.351, "c": 3.778}, "sites": [["Y", "2a", 0, 0, 0], ["Mn", "8i", 0.1579, 0.5869, 0], ["P", "4f", 0.2894, 0.2894, 0]], "relaxed_in": "r²SCAN", "starting_structure": "a calculated one, made by putting other elements into a structure from the Materials Project or the Crystallography Open Database and relaxing it with the learned potential PET-OMat"}, "values": {"magnetic_order": "antiferromagnetic", "kind_of_order_is_decided_in_this_method": true, "net_moment_μB_per_formula_unit": 0.0, "site_moments_μB": {"Y": [0.08, -0.08], "Mn": [3.0, -3.0]}, "list_of_orders": [{"order": "the ground state's order (spins opposed in none of the other Mn–Mn pairs at 2.65 Å, 4/5 of the bridged Mn–Mn pairs at 2.66 Å and none of the Mn–Mn pairs at 3.78 Å)", "energy_meV_per_magnetic_atom": -252}, {"order": "spins opposed in all of the other Mn–Mn pairs at 2.65 Å, 2/5 of the bridged Mn–Mn pairs at 2.66 Å and none of the Mn–Mn pairs at 3.78 Å", "energy_meV_per_magnetic_atom": -181}, {"order": "spins opposed in none of the other Mn–Mn pairs at 2.65 Å, 1/5 of the bridged Mn–Mn pairs at 2.66 Å and none of the Mn–Mn pairs at 3.78 Å", "energy_meV_per_magnetic_atom": -170}, {"order": "parallel spins", "energy_meV_per_magnetic_atom": 0}]}, "ground_state": {"method": "r²SCAN", "program": "dft", "energy_above_hull_meV_per_atom": 25}, "notes_on_the_results": {"notes": ["By their coarse meshes of k-points, the list's energies can be several meV off.", "The crystal's relaxation began in space group Pnnm with 14 atoms in the primitive cell, and ended within 0.03 Å of the higher symmetry of space group P4_2/mnm.", "Spins are opposed in 2/3 of the Mn–Mn pairs at 2.66 Å and in none at 3.78 Å. The spins form alternating (001) layers, 1.9 Å apart.", "This is the lowest state found from 45 collinear starts. The list's distances and energies, per Mn, are from rougher runs with fewer k-points, on one structure close to the final one. With the two compared states relaxed and with the full k-points, this state lies 181 meV per Mn below parallel spins. The list leaves out further states, from −155 up."]}}